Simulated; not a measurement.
{"formula": "Sc3Mg2Pd2", "space_group": "C2/m", "property": "plasma frequency and Fermi velocity", "method": {"name": "r²SCAN", "program": "The DFT code and BoltzTraP2 26.3.1", "known_error": "In our tests on 28 metals, its plasma frequencies missed the measured ones by 13% in the median and were mostly too high, most of all in the magnets Fe and FeSn, at 1.7 and 2.6 times the measured."}, "notes": ["BoltzTraP2 interpolated the bands from 1102 irreducible k-points. The sums over the Fermi surface are at 300 K, without spin–orbit coupling. The plasma frequency is Drude's, unscreened. All electrons are taken to have one mean free path λ, which isn't calculated. Correlations that make electrons heavier are left out."], "values": {"plasma_frequency_eV": 3.05, "rms_fermi_velocity_1e5_m_per_s": 3.11, "resistivity_times_mean_free_path_1e-16_ohm_m2": 17.8, "lowest_plasma_frequency_eV": 2.53, "highest_plasma_frequency_eV": 3.58, "resistivity_times_mean_free_path_along_best_axis_1e-16_ohm_m2": 13.1, "resistivity_times_mean_free_path_along_worst_axis_1e-16_ohm_m2": 24.7}, "structure": {"cell": {"a": 11.831, "b": 3.343, "c": 8.235, "beta": 116.96}, "sites": [["Sc", "2a", 0, 0, 0], ["Sc", "4i", 0.1127, 0, 0.4449], ["Mg", "4i", 0.3447, 0, 0.1786], ["Pd", "4i", 0.3244, 0, 0.7647]], "relaxed_in": "r²SCAN", "starting_structure": "a calculated one from the Alexandria database"}, "ground_state": {"method": "r²SCAN", "program": "dft", "energy_above_hull_meV_per_atom": 57, "magnetic_order": "none"}, "notes_on_the_results": {"notes": ["The plasma frequency is 3.58 eV along a, 2.93 along b and 2.53 normal to the ab plane, with a root mean square of 3.05. On their own k-mesh, these sums have 0.76 states per eV and atom at the Fermi level.", "The resistivity times λ is 13.1 × 10⁻¹⁶ Ω m² along a, 19.3 along b and 24.7 normal to the ab plane, with a harmonic mean of 17.8."]}, "run_times": {"this_property": ["r²SCAN single point with band energies, 5 runs (7 atoms, 288 k-points): from 9 s (bands at 144 k-points) to 22 s (bands at 320 k-points) on 16 vCPUs (AMD EPYC), summing to 75 s.", "BoltzTraP2, band interpolation and Boltzmann transport, 3 runs (7 atoms, 5 bands): from 5 s (144 irreducible k-points) to 9 s (1,102 irreducible k-points) on 4 vCPUs (AMD EPYC), summing to 20 s.", "Together these used 21 vCPU-minutes."]}}